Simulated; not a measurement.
{"series": "Scattering at Mo(110), with half of a further layer on random sites", "what_changes": "what then covers it", "about": "These values are gathered from the members' own records, and the series may have further members that aren't given here. A pair of members is compared in the methods that have both. The methods disagree on it if two put it in opposite orders, each by more than any stated margin, and it's otherwise too close to tell if one is within that margin. Signs are counted likewise. A percentage is null where the mean size is within the margin. Agreement between methods doesn't show that they're right.", "quantities": [{"quantity": "drift_lost", "methods_and_checks": ["Plane-wave PAW DFT in the DFT code gave the probabilities with which the face reflects each Bloch state at the Fermi level of a half-infinite crystal into each other one. Boltzmann's equation then gave what that costs a current along the face, with the crystal's own band velocities and one mean free path for all states. Nothing is fitted. Structures were relaxed in r²SCAN (with rVV10 under a sheet), in cells about 1 nm wide, but for steps and ordered layers. A learned potential first relaxed any defects and roughness, and annealed or melted any cover that was laid at random, which may have ordered. All methods share those structures. Faces and their endings were chosen by their geometry, and not by their energies. drift_lost is 0 for a face that keeps every electron's velocity along it, and 1 for a diffuse one, and it passes 1 where electrons are turned back. One minus it is the specularity that gives a thick film the same resistivity under Fuchs' boundary condition on this crystal's own Fermi surface. That isn't the one that the free-electron formula would fit, nor the share that keeps its wavevector. The added resistivity times the thickness is for one such face on a film that is much thicker than the mean free path, and doesn't depend on that path. Both are means over the current's directions in the face, unless one is named. A point defect's cross-section is the rise in drift_lost over the flat bare face's, times the area for each defect. The atoms are frozen. Left out are roughness on scales beyond the cell, any conduction by surface states or by a covering layer itself, collisions while an electron lingers at the face, and a thin film's own quantised bands. This method missed its lab check. The main method differed from 14 measured rises in resistivity of thin single-crystal films, of 6 elemental metals, by a factor of 1.8 on average (all too low), with a guessed roughness or cover and the other face diffuse. In the one magnet it was over fourfold too low. It differed from 12 measured effects of covering or roughening a face by a factor of 2.0 on average, and on differences between one metal's covers did hardly better than predicting none. Nearly all of those measurements are from one laboratory. No compound has a firm check. Earlier calculations of scattering at faces missed too. For adsorbates in eight small cells, a cutoff of 570 eV, a thicker slab and a denser self-consistent mesh each moved drift_lost by at most 1.5%, four times the summed k-points by at most 3% (but one bare face's by 7%), and a deeper and finer relaxation by at most 6%. Cells 1.5 times as wide moved it by at most 3% for four rough faces and by +13% for an oxidised one, and raised four lone adsorbates' cross-sections by 0 to 23%. A smearing of 0.2 eV can itself change a face's reflections. Quantum wave packets, in tight-binding models fitted to DFT, were run on wide unrelaxed films 4 to 10 nm thick, with a lifetime of 15 fs. Their rise over the bulk's resistivity was the following multiple of this model's for the same finite film: 1.07 to 1.4 for rough Cu(111) and Cu(100), 1.4 to 1.6 for rough Rh(111), 1.6 to 2.4 for rough Mo(100), 0.8 to 0.9 for flat Cu(111), 1.2 to 1.3 for flat Rh(111), and 1.6 to 1.9 for flat Mo(100). On flat Cu(100) they gave a rise of 2 to 4%, where this model gives under 0.5%."], "members": [{"member": "nothing", "note": "A whole layer of the conductor is 2.23 Å thick.", "r²SCAN": 0.77, "PBEsol": 0.789, "LAK": 0.771}, {"member": "a thin quenched layer of MoO3"}, {"member": "about 4 Cl atoms on each nm², laid at random and annealed", "note": "A whole layer of the conductor is 2.23 Å thick. Its two samples' drift_lost differs by 0.06.", "r²SCAN": 0.784, "PBEsol": 0.802, "LAK": 0.787}]}]}